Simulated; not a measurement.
{"formula": "Ga2O3", "space_group": "C2/m", "property": "relaxed structure and ground state", "method": {"name": "vdW-DF-cx", "program": "VASP 6.6.1", "in_general": "The crystal is relaxed with density functional theory in VASP, a plane-wave PAW code, using vdW-DF-cx, a nonlocal van der Waals functional, with spin. DFT starts from a learned potential's guess (PET-MAD or PET-OMat) where that lies near the starting structure, and from the starting structure too where the guess goes far. A few collinear magnetic orders are tried wherever a moment survives, and the relaxation keeps the starting symmetry unless such an order lowers it. All this is at 0 K, for perfectly ordered crystals, without zero-point energy, spin–orbit coupling or a Hubbard U. VASP gives the energies, forces and stresses, and our own optimiser moves the atoms and the cell, with the stress corrected for the finite cutoff."}, "values": {"volume_Å3_per_atom": 10.65, "density_g_per_cm3": 5.84, "formation_energy_eV_per_atom": -1.948, "band_gap_eV": 2.22, "least_direct_gap_eV": 2.24, "magnetic_order": "none"}, "structure": {"cell": {"a": 12.299, "b": 3.058, "c": 5.832, "beta": 103.77}, "sites": [["Ga", "4i", 0.0909, 0, 0.2955], ["Ga", "4i", 0.3412, 0, 0.1859], ["O", "4i", 0.1665, 0, 0.6096], ["O", "4i", 0.1729, 0, 0.0619], ["O", "4i", 0.4962, 0, 0.7551]], "relaxed_in": "vdW-DF-cx", "starting_structure": "a measured one from the Crystallography Open Database", "before_relaxation": {"space_group": "C2/m", "cell": {"a": 12.214, "b": 3.037, "c": 5.798, "beta": 103.83}, "sites": [["Ga", "4i", 0.0905, 0, 0.2946], ["Ga", "4i", 0.3413, 0, 0.186], ["O", "4i", 0.1645, 0, 0.6098], ["O", "4i", 0.1733, 0, 0.0632], ["O", "4i", 0.4959, 0, 0.7566]]}}, "measured": ["Measured at 273 K: a = 12.214 Å, b = 3.037 Å, c = 5.798 Å and β = 103.83° (Åhman et al., Acta Crystallographica C, 1996; COD 2004987). The relaxed volume is 2.0% larger. In the measured cell, the relaxed fractional coordinates put every atom within 0.03 Å of its measured place."], "notes_on_the_results": {"notes": ["Relaxed Ga₂O₃: space group C2/m, 10 atoms in the primitive cell, 10.65 Å³ per atom, 5.84 g/cm³", "Neighbours: Ga1 has 4 O (3 at 1.85 and 1 at 1.88 Å) [GaO₄ tetrahedron, angles 106 to 119°]. Ga2 has 6 O (3 at 1.95, 1 at 2.02 and 2 at 2.08 Å) [GaO₆ octahedron, angles 81 to 103°]. O1 has 3 Ga (1 at 1.85 and 2 at 1.95 Å). O2 has 4 Ga (1 at 1.88, 1 at 2.02 and 2 at 2.08 Å). O3 has 3 Ga (2 at 1.85 and 1 at 1.95 Å). The shortest Ga–Ga distance is 3.06 Å.", "Formation energy: −1.948 eV per atom, from α-Ga (space group Cmce) and O₂ molecules.", "Magnetism: no moments survive from a start with parallel spins.", "Band gap (vdW-DF-cx): 2.22 eV, indirect, from a point near k = (1, 0.1, −0.5) to Γ. The least direct gap is 2.24 eV, at Γ. Here k is in the reciprocal axes of the conventional cell."]}, "run_times": {"this_calculation": ["VASP, vdW-DF-cx single point, 2 runs (10 atoms): 40 s (60 k-points, spin-polarised, light settings) and 68 s (200 k-points) on 16 vCPUs.", "The learned potential PET-OMat, finite-difference Hessian to precondition DFT's relaxation (10 atoms): 13 s on 4 vCPUs (AMD EPYC).", "VASP, vdW-DF-cx relaxation (10 atoms, 60 k-points, 3 steps): 93 s on 16 vCPUs (AMD EPYC).", "VASP, vdW-DF-cx single point with band energies (10 atoms, 96 k-points, bands at 227 k-points): 1.7 min on 16 vCPUs (AMD EPYC).", "Together these used 81 vCPU-minutes."]}}